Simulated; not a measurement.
{"formula": "Ba3In2P4", "space_group": "C2/c", "property": "point defect", "of": {"defect": "C on P's site", "site": ["P", "8f", 0.1581, 0.0854, 0.568]}, "method": {"name": "r²SCAN+rVV10 supercell at one k-point, searched from several starting structures in PBEsol, corrected for its size, and set against HSE06's band edges", "program": "VASP 6.6.1, with our DFT code for the band edges and the permittivity, and pydefect 0.10.1 for the correction", "known_error": "Twenty-four acceptors' levels were 0.26 eV from measured ones on average, and mostly too deep; formation energies were 0.5 eV off for Schottky and Frenkel pairs, nearly all in halides, and a like calculation of neutral oxygen vacancies was 0.8 eV off."}, "notes": ["Charges from +3 to −1 were calculated, in a supercell of 54 atoms whose images lie 10.9 Å apart. There, at one mean-value k-point, away from Γ, VASP relaxed 17 defect structures with PBEsol, and then, with r²SCAN+rVV10, the best at each charge that the defect held. A relaxation stops, often at its first step in the second functional, once it is predicted to gain under 4 meV more in the first or 8 meV in the second, and that gain is counted. One that runs out of steps may have up to 50 meV left. The size correction (after Kumagai and Oba) uses a static permittivity of 16 to 21 by axis. Of two sites it is on the one that is lowest at a charge of −1, by 0.69 eV in PBEsol. Its other charges were started only there, and on another site its levels may differ.", "Only the nearest neighbours are listed, so longer bonds may be left out.", "The remaining notes are on the crystal's structure and ground state.", "The gap in r²SCAN+rVV10 is typically 20 to 30% too narrow, by our tests."], "caution": "Some of these results are doubtful; see the notes after them.", "values": {"host_band_gap_eV": 1.82, "stable_charges": null, "transition_levels": [{"charges": "+2/+1", "above_valence_band_eV": null, "below_conduction_band_eV": null}, {"charges": "+1/0", "above_valence_band_eV": null, "below_conduction_band_eV": null}, {"charges": "0/-1", "above_valence_band_eV": 0.54, "below_conduction_band_eV": 1.28}], "formation_energy_with_fermi_level_at_valence_band_top_eV": {"+3": 3.06, "+2": 3.04, "+1": null, "0": 3.32, "-1": 3.87}, "formation_energy_with_fermi_level_in_mid_gap_eV": 2.96, "growth_for_these_energies": {"favours_the_defect": "most", "chemical_potentials_from_elements_at_0_K_eV": {"C": 0.0, "P": -0.83}, "in_equilibrium_with": ["elemental C", "solid Ba₃InP₃ (structure by analogy)", "solid BaInP from Alexandria"]}, "unpaired_electrons": {"+2": 1, "+1": 0, "0": 1, "-1": 0}, "capture_of_a_carrier": {"charge_before": 0, "captures": "electron", "zero_phonon_line_eV": 1.28, "relaxation_energy_eV": 0.33, "mean_phonon_energy_meV": 22, "huang_rhys_factor": 15.0, "classical_barrier_to_nonradiative_capture_eV": 0.66, "emission_peak_if_radiative_eV": 0.94, "emission_width_at_300_K_eV": 0.32}}, "structure": {"cell": {"a": 14.012, "b": 10.871, "c": 7.07, "beta": 90.14}, "sites": [["Ba", "4e", 0, 0.0989, 0.25], ["Ba", "8f", 0.1225, 0.3705, 0.5438], ["In", "8f", 0.2037, 0.1224, 0.9158], ["P", "8f", 0.1162, 0.3253, 0.027], ["P", "8f", 0.1581, 0.0854, 0.568]], "relaxed_in": "r²SCAN+rVV10", "starting_structure": "a calculated one from the Materials Project"}, "ground_state": {"method": "r²SCAN+rVV10", "program": "our DFT code", "energy_above_hull_meV_per_atom": 0, "magnetic_order": "none"}, "notes_on_the_results": {"notes": ["Aligned by the mean electrostatic potential, HSE06's valence-band top lies 0.22 eV below r²SCAN+rVV10's, and its conduction-band bottom 0.18 eV above r²SCAN+rVV10's, whose gap is 1.42 eV with the supercell's settings. Unless it is said below, a deep level stays put while those edges move, so its depth changes by that edge's shift.", "At a charge of −1, it has 2 In at 2.26 to 2.28 Å and 4 Ba at 2.91 to 3.13 Å, where P had 2 In at 2.58 Å and 4 Ba at 3.14 to 3.25 Å. At a charge of 0, with one unpaired electron and 73% of the atoms' spin on one C, it has 2 In at 2.31 Å and 4 Ba at 3.07 to 3.21 Å, where P had 2 In at 2.58 Å and 4 Ba at 3.14 to 3.25 Å. At a charge of +2, with one unpaired electron and 60% of the atoms' spin on one C, it has 1 P at 1.80 Å, 1 In at 2.22 Å and 2 Ba at 2.83 to 3.00 Å, where P had 2 In at 2.58 Å and 4 Ba at 3.14 to 3.25 Å (of which 2 Ba are now 3.60 to 3.67 Å away and 1 In is now 4.47 Å away), and lies 1.4 Å off the site, and one P atom has moved 0.8 Å towards the defect's site.", "At a charge of +1 it or the atoms near it can rearrange, but the best such structure that was found misses being stable by 0.50 eV where it comes nearest: it has 1 P at 1.77 Å, 1 In at 2.19 Å and 2 Ba at 2.75 to 2.99 Å, where P had 2 In at 2.58 Å and 4 Ba at 3.14 to 3.25 Å (of which 2 Ba are now 3.52 to 3.98 Å away and 1 In is now 3.78 Å away), and lies 1.5 Å off the site, and one P atom has moved 0.9 Å towards the defect's site.", "At a charge of 0 the defect can capture an electron from the conduction-band bottom, which frees 1.28 eV. The atoms then move, by 3.0 amu^½ Å in mass-weighted distance, and give 0.33 eV to phonons, so the emission peaks at 0.94 eV. Of that relaxation, 0.09 eV is the correction for the cell's size, mostly for the ions' polarisation beyond it. The motion and its forces are only those within the cell. By the forces that set off that motion, the phonons' mean energy is 22 meV, and so the Huang–Rhys factor is 15. That makes the band 0.20 eV wide at half its height in the cold, and 0.32 eV at 300 K. The two states' parabolas cross 0.66 eV up, which is the classical barrier to capture without light. Any error in HSE06's gap passes into these energies. Stiff modes rule the phonons' mean energy, so the Huang–Rhys factor is a lower bound. In our tests in GaN, this method's emission peaks were 0.15 to 0.9 eV too low.", "The closed shell at a charge of +1 came out unstable beside a stable open one, from whose structure it wasn't started. So a lower form or spin of it may have been missed, and its energy and levels aren't settled.", "These numbers aren't settled, and are only for information. The charges that came out stable are +2, 0 and −1. With the Fermi level at the valence-band top, the formation energy came out at 3.68 eV at a charge of +1. Counted from the valence-band top, the runs put the level (+2/0) at 0.14 eV.", "The remaining notes are on the crystal's structure and ground state.", "Learned potentials relaxed some other structures of this formula and put them higher, and DFT didn't calculate them, so one may still be lower."]}, "run_times": {"this_property": ["Our DFT code, r²SCAN single point (18 atoms, 24 k-points): 9 s on 4 vCPUs (AMD EPYC).", "Our DFT code, r²SCAN single point (18 atoms, 90 k-points): 9 s on 16 vCPUs (AMD EPYC).", "Our DFT code, r²SCAN single point with band energies, 3 runs (18 atoms, 24 k-points): from 9 s (bands at 15 k-points) to 17 s (bands at 58 k-points) on 16 vCPUs (AMD EPYC), summing to 36 s.", "Our DFT code, HSE06 single point with band energies (18 atoms, 30 k-points, bands at 3 k-points): 4.6 min on 32 vCPUs (AMD EPYC).", "Our DFT code, r²SCAN single point with band energies (18 atoms, 36 k-points, bands at 4 k-points): 23 s on 4 vCPUs (AMD EPYC).", "Our DFT code, r²SCAN DFPT Γ-point phonons, permittivity and Born charges with their ground state (18 atoms, 30 k-points, further k-points of its own for the field's response): 2.4 min on 16 vCPUs (AMD EPYC).", "pydefect, finite-size charge corrections, 26 runs: 2 to 3 s each on 4 vCPUs, summing to 62 s.", "Its runs, timed or not, include those on the perfect crystal, and any on an element, but not those behind its hull of competing phases."]}}